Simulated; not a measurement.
{"formula": "BaF2", "space_group": "Fm-3m", "property": "the optical frequencies, with the atoms that move in each", "method": {"name": "lattice dynamics at Γ, starting from the crystal as relaxed in B3LYP", "program": "our DFT code", "run_in": "B3LYP", "as_run": ["Our DFT code calculated the vibrations at Γ by perturbation theory in B3LYP, for the relaxed crystal."], "in_general": "The harmonic frequencies at the zone centre of the primitive cell are calculated in the ground state's own method and magnetic order, for a metal or an insulator. They leave out the longitudinal shift, anharmonicity and the rest of the zone, so they can't show that a crystal is stable. Against 15 or more crystals' measurements, r²SCAN's and HSE06's highest frequency was typically 2 or 3% off, more if soft. Our DFT code gives the force constants, or VASP the forces on displaced atoms, from which our own scripts take them. The scripts impose the crystal's symmetry and the acoustic sum rule, and find the modes."}, "notes": ["Our DFT code calculated the vibrations at Γ by perturbation theory in B3LYP, for the relaxed crystal."], "structure": {"cell": {"a": 6.265}, "sites": [["Ba", "4a", 0, 0, 0], ["F", "8c", 0.25, 0.25, 0.25]], "relaxed_in": "B3LYP", "starting_structure": "a measured one from the Crystallography Open Database"}, "values": {"lowest_optical_vibration_at_Γ_in_cm⁻¹": 170, "highest_vibration_at_Γ_without_the_longitudinal_shift_in_cm⁻¹": 234}, "notes_on_the_results": {"notes": ["Optical vibrations at Γ in cm⁻¹, each with the element that has the largest share of its kinetic energy: 170 (×3, 78% F), 234 (×3, 100% F). In a polar crystal these are the transverse frequencies.", "Each element's frequency in cm⁻¹, if one of its atoms moved in every primitive cell, all in step, with the other atoms held, as a root mean square over sites and directions: Ba 79 and F 197. The root mean square of all the frequencies at Γ, with the three acoustic ones as zero, is 167 cm⁻¹."]}, "run_times": {"this_calculation": ["Our DFT code, B3LYP DFPT Γ-point phonons with their ground state (3 atoms, 5×5×5 k-mesh): 22 s on 16 vCPUs (AMD EPYC)."]}}